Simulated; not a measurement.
{"formula": "NaCuPO4", "space_group": "P2_12_12_1", "property": "altermagnetism and spin splitting", "method": {"name": "r²SCAN+U (U = 3 eV on Cu)", "program": "dft", "known_error": "Its classing of a given order agreed with a second analysis for all 137 antiferromagnets in our tests, and r²SCAN overstated the largest splitting by 40% in the one metal that we set against photoemission (Yang et al., arXiv:2405.12575)."}, "notes": ["In the calculated order, spins are opposed in all of the Cu–Cu pairs at 3.67 Å and in none at 4.78 Å. The real crystal's pattern can be another.", "A mean splitting is over a k-mesh with points where symmetry allows no splitting, which in our tests made it typically 5% too low, and can hide most of a small one.", "The remaining notes are on the crystal's structure and ground state.", "A real form can lie above another if it is made at high pressure or temperature. DFT can also misrank two forms, as r²SCAN puts rutile above anatase, and hcp Co above bcc.", "In our tests on ten oxides and oxychlorides of divalent Cu, the gap in r²SCAN with a U missed measured ones by 0.4 eV on average, and was from 1.0 too narrow to 0.4 too wide.", "r²SCAN+U can choose the wrong magnetic order, or give one to a crystal that really has none."], "values": {"is_altermagnet": true, "largest_spin_moment_within_a_sphere_μB": 0.73, "wave_type": "d", "mean_splitting_in_the_top_1_eV_of_filled_states_eV": 0.013, "mean_splitting_in_the_bottom_1_eV_of_empty_states_eV": 0.004, "largest_splitting_in_those_filled_states_eV": 0.095, "is_clearly_below_other_sorts_of_order": true, "best_other_order_less_best_altermagnet_meV_per_magnetic_atom": 1.9}, "structure": {"cell": {"a": 4.784, "b": 7.165, "c": 9.72}, "sites": [["Na", "4a", 0.0184, 0.2308, 0.1875], ["Cu", "4a", -0.0016, 0.0649, 0.5432], ["P", "4a", 0.0679, 0.9763, 0.8666], ["O", "4a", 0.1676, 0.034, 0.7224], ["O", "4a", 0.2002, 0.7811, 0.8962], ["O", "4a", 0.2108, 0.1091, 0.971], ["O", "4a", 0.2485, 0.5216, 0.1227]], "relaxed_in": "r²SCAN+U (U = 3 eV on Cu)", "starting_structure": "a calculated one from the Materials Project"}, "ground_state": {"method": "r²SCAN+U", "program": "dft", "energy_above_hull_meV_per_atom": 7, "magnetic_order": "antiferromagnetic"}, "notes_on_the_results": {"notes": ["It is an altermagnet, of d-wave type. No translation or inversion takes one spin's atoms to the other's, but a twofold screw rotation does. So the two spins' bands are split, with a sign that changes across two surfaces through Γ. Of the orders that were searched, the best that isn't an altermagnet lies 1.9 meV per Cu higher. That compares the best order of each sort on the structure and k-points of the search's rougher runs, and so leaves out what each gains by relaxing. An order that alternates from cell to cell is no altermagnet. For each of the 7 distinct ways to double the cell, the one that is most like this order was also run, with no atom moved from this order's own relaxed structure. The lowest of those, which alternates across the (010) planes, lies 2 meV per Cu higher. The energy that is given for the best other order counts the lowest of the doubled cells too.", "The splittings leave out spin–orbit coupling, and are between each band and the same band of the other spin at its k-point. The largest splitting found in the top 1 eV of the filled states is 0.095 eV, between −0.29 and −0.19 eV from the valence top, at a point near k = (0.17, 0.25, 0). Bands are paired in order of energy, which understates a splitting where they cross. Here k is in the reciprocal axes of the conventional cell.", "The remaining notes are on the crystal's structure and ground state.", "The crystal lies 7 meV per atom above another structure of this formula, a measured one (COD 2001497) in space group P2_1/c."]}, "run_times": {"this_property": ["r²SCAN+U single point, 8 runs (spin-polarised): from 33 s (28 atoms, 64 k-points) to 61 s (56 atoms, 32 k-points) on 16 vCPUs (AMD EPYC), summing to 5.9 min."]}}